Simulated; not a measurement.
{"formula": "Mg3NbPd12", "space_group": "P4/mmm", "property": "plasma frequency and Fermi velocity", "method": {"name": "r²SCAN", "program": "The DFT code and BoltzTraP2 26.3.1", "known_error": "In our tests on 28 metals, its plasma frequencies missed the measured ones by 13% in the median and were mostly too high, most of all in the magnets Fe and FeSn, at 1.7 and 2.6 times the measured."}, "notes": ["BoltzTraP2 interpolated the bands from 10008 irreducible k-points. The sums over the Fermi surface are at 300 K, without spin–orbit coupling. The plasma frequency is Drude's, unscreened. All electrons are taken to have one mean free path λ, which isn't calculated. Correlations that make electrons heavier are left out."], "structure": {"cell": {"a": 3.93, "c": 15.763}, "sites": [["Mg", "1a", 0, 0, 0], ["Mg", "2g", 0, 0, 0.2483], ["Nb", "1b", 0, 0, 0.5], ["Pd", "1c", 0.5, 0.5, 0], ["Pd", "1d", 0.5, 0.5, 0.5], ["Pd", "2h", 0.5, 0.5, 0.2517], ["Pd", "4i", 0, 0.5, 0.125], ["Pd", "4i", 0, 0.5, 0.3785]], "relaxed_in": "r²SCAN", "starting_structure": "a calculated one from the Alexandria database"}, "values": {"plasma_frequency_eV": 3.67, "rms_fermi_velocity_1e5_m_per_s": 2.97, "resistivity_times_mean_free_path_1e-16_ohm_m2": 13.5, "lowest_plasma_frequency_eV": 3.04, "highest_plasma_frequency_eV": 3.95, "resistivity_times_mean_free_path_along_best_axis_1e-16_ohm_m2": 12.0, "resistivity_times_mean_free_path_along_worst_axis_1e-16_ohm_m2": 18.0}, "ground_state": {"method": "r²SCAN", "program": "dft", "energy_above_hull_meV_per_atom": 18, "magnetic_order": "none"}, "notes_on_the_results": {"notes": ["The plasma frequency is 3.95 eV in the ab plane and 3.04 along c, with a root mean square of 3.67. On their own k-mesh, these sums have 0.89 states per eV and atom at the Fermi level.", "The resistivity times λ is 12.0 × 10⁻¹⁶ Ω m² in the ab plane and 18.0 along c, with a harmonic mean of 13.5."]}, "run_times": {"this_property": ["r²SCAN single point with band energies, 35 runs (16 atoms, 196 k-points): from 9 s (bands at 44 k-points) to 72 s (bands at 625 k-points) on 16 vCPUs, summing to 22 min.", "BoltzTraP2, band interpolation and Boltzmann transport, 5 runs (16 atoms, 11 bands): from 5 s (44 irreducible k-points) to 20 s (1,377 irreducible k-points) on 4 vCPUs (AMD EPYC), summing to 46 s.", "BoltzTraP2, band interpolation and Boltzmann transport, 2 runs (16 atoms, 11 bands): 91 s (3,750 irreducible k-points) and 7.3 min (10,008 irreducible k-points) on 32 vCPUs.", "Together these used 11 vCPU-hours."]}}